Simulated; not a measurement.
{"material": "I4/mmm In(110) on P-3m1 CaMg₂Bi₂(0001)", "family": "metals on semiconductors and insulators", "design": {"substrate": "CaMg2Bi2", "film": "In", "fit": 1}, "method": "One abrupt interface between two stoichiometric slabs in vacuum, at 0 K, with the film strained to the substrate. Indices are on the axes of each space group's standard setting. Each crystal was relaxed beforehand in r²SCAN+rVV10 in VASP. The learned potential PET-MAD ranked its faces and endings, and with D3 chose the arrangement, and but for magnetic metals and some other magnets set the film's thinning and inner displacements and each slab's far face, which DFT holds as they are. r²SCAN+rVV10 in our DFT code (PAW, 480 eV, dipole correction) relaxed up to 6 Å on each side of the interface, and the same atoms of each slab alone, for up to three pairs of endings. The values are those of the pair with the highest work of separation less the cost of its two cuts, which is the potential's less what the bare slabs gain in DFT. Band edges are those of the unstrained bulk crystals in HSE06, plus any spin–orbit shift, lined up by the atoms' potentials in each slab's middle, and followed to the interface along any field there. The spin–orbit shifts of CaMg₂Bi₂ are HSE06's own, on that build. They're how far the whole zone's edges move, against the mean potential, when the coupling is turned on.", "check_against_measurements": {"summary": "The barriers were compared with published measurements on 249 pairs, whatever face was measured and with a pair's two barriers related by its measured gap, and were 0.45 eV off for electrons and 0.53 for holes (root mean square), with the largest misses on wide gaps. Their differences between two substrates under one metal beat predicting none, though for electrons only narrowly without the gaps of over 5 eV, but those between two metals on one substrate didn't: they were 0.44 eV off against 0.38, though 70% of those measured at 0.2 eV or more had the right sign. The works were compared with those of 62 pairs, mostly from liquid drops on ceramics or glass and then raised by 28% (the median by which the solid metals' calculated surface energies exceed their liquids' measured surface tensions), and were 0.76 J/m² too high on average, most of all on nitrides, SiC and diamond, and their differences were worse than predicting none (1.04 against 0.54 J/m²). The dipole is unchecked. Where two metals' barriers were calculated to differ by 0.65 eV or more, the measured difference was typically a third of that, so a ranking of metals is the calculation's, and may not hold in real contacts. The 25 electron barriers that were calculated at 0.6 eV or less, with 1.5 eV or more for holes, were 0.5 eV too low on average. About a fifth of the library was added after this comparison: most of its magnets, ordered alloys and semimetals, every crystal of over 24 atoms, and those with Pr, Nd or a noble gas. Eleven electron barriers with those metals, seven of them Cr's, were then 0.77 eV off, or 0.43 without Cr on BN, which was 2.2 eV too low. Three more were stopped unfinished.", "properties": {"electron barrier": {"bar": "missed, with an error in a change of substrate of 0.63 eV, against a bar of 0.40 and 1.31 for predicting no change", "least_change_taken_as_resolved": "0.65 eV"}, "hole barrier": {"bar": "missed, with an error in a change of substrate of 0.80 eV, against a bar of 0.40 and 1.71 for predicting no change", "least_change_taken_as_resolved": "0.8 eV"}}, "failed": {"a barrier's change between two metals on one substrate": "an error of 0.44 eV, against a bar of 0.40 and 0.38 for predicting no change", "work of separation": "an error in a change of 1.04 J/m², against a bar of 0.45 and 0.54 for predicting no change"}}, "known_limit": "Against measurements of liquid metals on crystals with a gap, this method's works of separation did worse than predicting no change. They are those of ideal, clean faces, and can be many times the measured ones, above all on diamond, SiC and nitrides.", "warnings": ["Nothing tests how far the two crystals would react in time, or whether this interface could be grown. Other faces, endings or oxygen contents can give very different values."], "caution": "Some of these results are doubtful; see the notes after them.", "substrate": {"formula": "CaMg2Bi2", "space_group": "P-3m1", "lattice_lengths_A": [4.734, 4.734, 7.651], "face": "(0001)", "cells_in_the_ending": 1, "outer_planes_before_relaxing": "Mg, Bi at 1.0 Å, Ca at 2.8 Å", "on_the_relaxed_bare_face": "each element's outermost atom lies at a depth of 0.0 Å for Mg, 0.6 Å for Bi and 2.6 Å for Ca", "hse06_gap_eV": 0.5, "r2scan_rvv10_gap_without_spin_orbit_coupling_eV": 1.05, "spin_orbit_coupling_included": true, "bare_ionisation_energy_eV": 3.22, "bare_electron_affinity_eV": 2.72}, "film": {"formula": "In", "space_group": "I4/mmm", "lattice_lengths_A": null, "face": "(110)", "cells_in_the_ending": 1, "outer_planes_before_relaxing": "In, In at 2.3 Å", "note": "The lattice lengths are the unstrained crystal's, and the bare levels the strained film's.", "bare_work_function_eV": 4.18}, "fit": null, "values": {"electron_barrier_eV": null, "hole_barrier_eV": null, "work_of_separation_J_per_m2": 0.73, "shortest_distance_across_A": 2.88, "interface_dipole_eV": null}, "standard_errors": {"electron_barrier_eV": null, "hole_barrier_eV": null, "interface_dipole_eV": null}, "definitions": {"electron_barrier_eV": "The substrate's conduction edge less the Fermi level.", "hole_barrier_eV": "The Fermi level less the substrate's valence edge.", "work_of_separation_J_per_m2": "The energy to part the interface into two relaxed slabs, with the film still strained.", "shortest_distance_across_A": "The shortest distance between an atom of the substrate and one of the film.", "interface_dipole_eV": "How far joining raises the film's levels against the substrate's, from where a common vacuum level puts them.", "standard_errors": "Rough allowances for tied endings, a field in a slab, charge in r²SCAN's bands or a semimetal's gap on the k-mesh. They aren't statistical, and leave out the method's own error."}, "search": ["the learned potential PET-MAD, with D3's dispersion, relaxed 32 placings, and has a work of separation of 0.78 J/m² for this one", "CaMg₂Bi₂ ends, before relaxing and in one cell of its face, in Mg, Bi at 1.0 Å, Ca at 2.8 Å"], "other_endings": [], "bonding": "shortest distance across 2.88 Å (In–Mg, the film's atom first); contacts within 1.17 times their covalent radii and 0.7 Å of both atoms' shortest: In–Mg 8.6 per nm² at 2.88–3.28 Å, In–Bi 1.7 per nm² at 3.18 Å", "structure": {"cell_A": [[4.734, 0.0, 0.0], [-2.367, 12.3, 0.0], [0.0, 0.0, 46.08]], "symbols": "Mg Bi Ca Bi Mg Mg Bi Ca Bi Mg Mg Bi Ca Bi Mg Mg Bi Ca Bi Mg Mg Bi Ca Bi Mg Mg Bi Ca Bi Mg Mg Bi Ca Bi Mg Mg Bi Ca Bi Mg Mg Bi Ca Bi Mg In In In In In In In In In In In In In In In In In In In In In In In In In", "substrate_atoms": 45, "positions_from_the_learned_potential_A": [[2.37, 1.37, 6.99], [0.0, 2.74, 7.61], [0.0, 0.0, 9.58], [2.37, 1.37, 11.44], [0.0, 2.73, 12.43], [2.37, 1.37, 14.4], [0.0, 2.73, 15.39], [0.0, 0.0, 17.24], [2.37, 1.37, 19.09], [0.0, 2.73, 20.08], [2.37, 1.37, 22.05], [-0.0, 2.75, 23.04], [-0.0, 0.05, 24.89], [2.37, 1.39, 26.73], [0.0, 2.7, 27.7], [-0.0, 5.47, 6.99], [2.37, 6.84, 7.61], [2.37, 4.1, 9.58], [0.0, 5.47, 11.44], [2.37, 6.83, 12.43], [0.0, 5.47, 14.4], [2.37, 6.83, 15.39], [2.37, 4.1, 17.24], [0.0, 5.47, 19.09], [2.37, 6.83, 20.08], [0.0, 5.47, 22.05], [2.36, 6.83, 23.05], [2.36, 4.1, 24.91], [-0.03, 5.46, 26.84], [2.33, 6.8, 27.87], [2.37, 9.57, 6.99], [0.0, 10.94, 7.61], [0.0, 8.2, 9.58], [2.37, 9.57, 11.44], [0.0, 10.93, 12.43], [2.37, 9.57, 14.4], [0.0, 10.93, 15.39], [0.0, 8.2, 17.24], [2.37, 9.57, 19.09], [0.0, 10.93, 20.08], [2.37, 9.57, 22.05], [-0.0, 10.92, 23.06], [-0.0, 8.14, 24.9], [2.36, 9.53, 26.75], [-0.01, 10.96, 27.6], [2.1, 4.3, 39.09], [-0.27, 4.29, 36.85], [2.1, 4.3, 34.62], [-0.23, 4.56, 32.26], [2.15, 4.17, 29.91], [2.1, 9.22, 39.09], [-0.27, 9.21, 36.85], [2.1, 9.22, 34.62], [-0.27, 9.18, 32.39], [2.15, 9.29, 29.93], [-0.27, 6.76, 39.09], [2.1, 6.75, 36.85], [-0.27, 6.76, 34.62], [2.13, 6.75, 32.21], [-0.17, 6.99, 30.03], [-0.27, 1.84, 39.09], [2.1, 1.83, 36.85], [-0.27, 1.84, 34.62], [2.15, 1.91, 32.48], [-0.21, 1.95, 30.5], [-0.27, 11.68, 39.09], [2.1, 11.67, 36.85], [-0.27, 11.68, 34.62], [2.1, 11.62, 32.37], [-0.27, 11.71, 30.37]], "relaxed_positions_A": [[2.37, 1.37, 6.99], [0.0, 2.74, 7.61], [0.0, 0.0, 9.58], [2.37, 1.37, 11.44], [0.0, 2.73, 12.43], [2.37, 1.37, 14.4], [0.0, 2.73, 15.39], [0.0, 0.0, 17.24], [2.37, 1.37, 19.09], [0.0, 2.73, 20.08], [2.37, 1.37, 22.05], [-0.0, 2.75, 23.04], [-0.01, 0.05, 24.89], [2.36, 1.4, 26.71], [-0.01, 2.7, 27.71], [-0.0, 5.47, 6.99], [2.37, 6.84, 7.61], [2.37, 4.1, 9.58], [0.0, 5.47, 11.44], [2.37, 6.83, 12.43], [0.0, 5.47, 14.4], [2.37, 6.83, 15.39], [2.37, 4.1, 17.24], [0.0, 5.47, 19.09], [2.37, 6.83, 20.08], [0.0, 5.47, 22.05], [2.36, 6.83, 23.06], [2.35, 4.1, 24.9], [-0.03, 5.48, 26.84], [2.32, 6.82, 27.86], [2.37, 9.57, 6.99], [0.0, 10.94, 7.61], [0.0, 8.2, 9.58], [2.37, 9.57, 11.44], [0.0, 10.93, 12.43], [2.37, 9.57, 14.4], [0.0, 10.93, 15.39], [0.0, 8.2, 17.24], [2.37, 9.57, 19.09], [0.0, 10.93, 20.08], [2.37, 9.57, 22.05], [-0.0, 10.92, 23.06], [-0.01, 8.16, 24.9], [2.35, 9.55, 26.77], [-0.02, 10.98, 27.62], [2.12, 4.28, 39.12], [-0.25, 4.28, 36.88], [2.11, 4.28, 34.64], [-0.23, 4.56, 32.26], [2.19, 4.08, 29.81], [2.12, 9.2, 39.12], [-0.25, 9.2, 36.88], [2.11, 9.2, 34.64], [-0.25, 9.16, 32.4], [2.14, 9.32, 29.93], [-0.25, 6.74, 39.12], [2.12, 6.74, 36.88], [-0.25, 6.74, 34.64], [2.15, 6.75, 32.15], [-0.16, 6.92, 30.0], [-0.25, 1.82, 39.12], [2.12, 1.82, 36.88], [-0.25, 1.82, 34.64], [2.16, 1.95, 32.52], [-0.2, 1.92, 30.55], [-0.25, 11.66, 39.12], [2.12, 11.66, 36.88], [-0.25, 11.66, 34.64], [2.13, 11.55, 32.36], [-0.23, 11.81, 30.38]], "largest_force_eV_per_A": 0.049}, "notes_on_the_results": {"warnings": ["The calculated cell of In differs in shape from its measured one by over 5%, so the fit and the strains may not be the real crystal's.", "The comparison with measurements had no search of the whole zone, and took every spin–orbit shift from r²SCAN, so it doesn't test how the edges of CaMg₂Bi₂ are found here."], "why_null": "Values of lattice_lengths_A, electron_barrier_eV, hole_barrier_eV, interface_dipole_eV and fit that aren't known to be sound are left out."}, "run_times": ["structure search with the learned potential PET-MAD and D3 (70 atoms): 74 s on 16 vCPUs (Intel Xeon).", "r²SCAN+rVV10 potentials and edges of a bulk crystal in our DFT code (5 atoms): 5 s on 16 vCPUs (AMD EPYC).", "HSE06 band edges of a bulk crystal in our DFT code (5 atoms): 15 s on 16 vCPUs (AMD EPYC).", "r²SCAN+rVV10 relaxation of a slab in our DFT code, 3 runs (25 to 70 atoms): 35 to 216 s each on 16 vCPUs (Intel Xeon).", "r²SCAN+rVV10 single point of a slab in our DFT code, 3 runs (25 to 70 atoms): 36 to 529 s each on 16 vCPUs (Intel Xeon).", "HSE06 band edges of CaMg₂Bi₂, at listed points and over the zone, in our DFT code (5 atoms): 13 s on 16 vCPUs (AMD EPYC).", "HSE06 band edges of CaMg₂Bi₂ over the zone, without and with spin–orbit coupling, each started from r²SCAN, in our DFT code (5 atoms): 109 s on 16 vCPUs (Intel Xeon)."]}